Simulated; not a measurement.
{"formula": "KPbFeOF6", "space_group": "P2_1/m", "property": "effective masses", "method": {"name": "r²SCAN+U without spin–orbit coupling or phonons, as the bare bands' conductivity masses, averaged over each edge's carriers at 300 K", "program": "The DFT code and BoltzTraP2 26.3.1"}, "notes": ["A carrier's mass is the harmonic mean over directions.", "The distance to the next band is the least at one k-point, among the states within 0.1 eV of the edge.", "The moments are held in their order, which a real crystal may have lost at 300 K. Another order, even of nearly the same energy, can halve or double a heavy mass.", "Values are capped at 50 mₑ. A heavier mass is only rough, and the interpolation's noise can make it far too light.", "These masses can depend strongly on the U, and with the same U two codes differed by a quarter in one of our tests. Real carriers in such a crystal may hop as small polarons, which are left out.", "Coordinates of k are in the reciprocal axes of the conventional cell.", "The remaining notes are on the crystal's structure and ground state.", "In our tests on five chlorides and bromides, the gap in r²SCAN with a U was up to 1.5 eV too narrow. We have tested no fluoride, whose gap may be several eV too narrow.", "r²SCAN+U can choose the wrong magnetic order, or give one to a crystal that really has none."], "caution": "Some of these results are doubtful; see the notes after them.", "values": {"electron_mass_mₑ": 29, "electron_masses_by_direction_mₑ": {"along b": 9.6, "at 14° from [101]": "over 50", "at 14° from [10−1]": "over 50"}, "electron_density_of_states_mass_mₑ": 14, "effective_density_of_conduction_states_at_300_K_per_cm3": 1.3e+21, "conduction_bottom_at": "Γ", "distance_to_the_next_conduction_band_of_its_spin_eV": 0.01, "hole_mass_mₑ": 2.7, "hole_masses_by_direction_mₑ": {"at 2° from [10−1]": 1.4, "along b": 4.1, "along [101]": 5.2}, "hole_density_of_states_mass_mₑ": 3.6, "effective_density_of_valence_states_at_300_K_per_cm3": 1.7e+20, "valence_top_at": "zone-boundary point k = (0, 0, 0.5)", "distance_to_the_next_valence_band_of_its_spin_eV": 0.01}, "structure": {"cell": {"a": 10.727, "b": 6.029, "c": 10.748, "beta": 111.66}, "sites": [["K", "2e", 0.1249, 0.25, 0.1243], ["K", "2e", 0.6251, 0.25, 0.6256], ["Pb", "2e", 0.2343, 0.25, 0.5145], ["Pb", "2e", 0.7334, 0.25, 0.0161], ["Fe", "2e", 0.4841, 0.25, 0.2659], ["Fe", "2e", 0.9842, 0.25, 0.7672], ["O", "2e", 0.8417, 0.25, 0.4097], ["O", "2e", 0.909, 0.25, 0.3414], ["F", "2e", 0.0899, 0.25, 0.6613], ["F", "2e", 0.371, 0.25, 0.3779], ["F", "2e", 0.5906, 0.25, 0.161], ["F", "2e", 0.8718, 0.25, 0.8799], ["F", "4f", 0.091, 0.0228, 0.8896], ["F", "4f", 0.1389, 0.5218, 0.3379], ["F", "4f", 0.3623, 0.0219, 0.1593], ["F", "4f", 0.411, 0.5205, 0.6119]], "relaxed_in": "r²SCAN+U (U = 2.5 eV on Fe)", "starting_structure": "a calculated one from the Alexandria database"}, "ground_state": {"method": "r²SCAN+U", "program": "dft", "energy_above_hull_meV_per_atom": 0, "magnetic_order": "antiferromagnetic", "kind_of_order_is_decided_in_this_method": false}, "notes_on_the_results": {"notes": ["The conduction band comes within 0.02 eV of its bottom at the zone-boundary point k = (0, 0, 0.5) too.", "Electrons, whose edge lies at Γ: 9.64 mₑ along b, 1000 at 14° from [101] and 2300 at 14° from [10−1], with a harmonic mean of 28.5. Their band comes within 0.02 eV of that edge at the zone-boundary point k = (0, 0, 0.5), where the gap counts as direct. Their density-of-states mass, with all bands and valleys, is 14.2 mₑ. At the edge's own wavevector, the next band of its spin lies 0.04 eV higher. Among the states within 0.1 eV of the edge, that vertical distance falls to about 0.01 eV.", "The remaining notes are on the crystal's structure and ground state.", "The crystal's relaxation began in space group P-1 with 20 atoms in the primitive cell, and didn't keep that symmetry.", "The crystal holds O₂ or O₃ units that are hardly reduced. They gain from oxygen's fitted energy without having reacted, so it looks more stable than it is.", "The magnetic order is undecided, since the lowest states are too close to rank with confidence."], "on_the_method": {"known_error": "We have no test on magnets or on bands as narrow as its electrons', whose masses depend strongly on the functional and the U, and whose real carriers often hop as small polarons."}}, "run_times": {"this_property": ["r²SCAN+U single point with band energies, 8 runs (40 atoms, 54 k-points, spin-polarised): from 3.2 min (bands at 43 k-points) to 15 min (bands at 265 k-points) on 16 vCPUs (Intel Xeon), summing to 71 min.", "BoltzTraP2, band interpolation and Boltzmann transport (40 atoms, 16 bands, 561 irreducible k-points): 10 s on 4 vCPUs (AMD EPYC).", "Together these used 19 vCPU-hours."]}}